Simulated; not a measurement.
{"formula": "WPd7", "space_group": "I4/mmm", "property": "optical response and colour of a metal", "method": {"name": "r²SCAN", "program": "dft", "known_error": "In our tests on 21 metals, its reflectance near 633 nm missed the measured one by 4 percentage points in the median, but by 19 to 28 in copper, TiN and AuAl₂, and in an earlier test by 38 in VN."}, "notes": ["The spectrum is that of independent particles, without local fields or spin–orbit coupling. The free electrons' damping isn't calculated, but taken as 0.1 eV. The transitions between bands are smeared by 0.1 eV, and their lifetimes, which would smooth peaks and dips, are left out.", "A reflectance is a flat surface's at normal incidence, and the colour is that of its mirror reflection in daylight. They and ε are means over polarisations. The film is free-standing and has that mean ε, and the sunlight is AM1.5G. The sphere is far smaller than the wavelength, and a value for a range is a mean over photon energy.", "The lowest plasmon is taken as the first energy at which ε₁ rises through zero with an ε₂ under 2, or under 5 if that zero is sharp. The strongest peak of energy loss can lie far higher. Over 8 eV ε₁ often grazes zero, so the plasmon can be many eV wide, and another zero could have counted. Its energy hasn't been tested against measurement."], "structure": {"cell": {"a": 3.926, "c": 15.467}, "sites": [["W", "2a", 0, 0, 0], ["Pd", "2b", 0, 0, 0.5], ["Pd", "4e", 0, 0, 0.2523], ["Pd", "8g", 0, 0.5, 0.1197]], "relaxed_in": "r²SCAN", "starting_structure": "a calculated one from the Alexandria database"}, "values": {"unscreened_plasma_energy_of_free_electrons_eV": 3.89, "least_unscreened_plasma_energy_over_polarisations_eV": 3.83, "polarisation_of_plasmon_and_onset": "none, as they are those of the mean ε", "lowest_plasmon_eV": 8.48, "interband_onset_eV": null, "reflectance_percent": {"450 nm": 64, "550 nm": 64, "633 nm": 69, "650 nm": 69}, "permittivity_at_633_nm": {"ε1": -13, "ε2": 30}, "interband_ε2": {"0.5 eV": 102, "0.75 eV": 63, "1 eV": 68, "1.25 eV": 61, "1.5 eV": 49, "2 eV": 28, "3 eV": 18, "5 eV": 5.9}, "plasmonic_quality_−ε1/ε2_at_633_nm": 0.42, "colour_CIELAB": {"L*": 84, "a*": 2, "b*": 1, "C*": 2}, "sunlight_absorbed_by_an_opaque_piece_percent": 31, "daylight_through_a_10_nm_film_percent": 15, "width_of_hyperbolic_range_eV": 0.0, "absorption_of_a_small_sphere_in_water_um2_per_um3": {"400 to 700 nm": 11, "700 to 1350 nm": 2.6}, "mean_interband_ε2_from_800_to_2500_nm": 66}, "ground_state": {"method": "r²SCAN", "program": "dft", "energy_above_hull_meV_per_atom": 48, "magnetic_order": "none"}, "notes_on_the_results": {"notes": ["The free electrons' plasma energy is 3.89 eV (3.9 across c and 3.8 along c). The mean ε₁ first rises through zero at 0.75 eV, but with an ε₂ of 67 that is too damped to count as a plasmon. The lowest zero that is sharp, or has little loss, is the plasmon at 8.48 eV.", "The mean ε₂ of the transitions between bands is already over 1 at 0.3 eV, the lowest energy that is looked at, so no onset is given. A clear window, in which it stays under 1 just above the plasmon, is looked for only where the plasmon lies under 5 eV.", "The absorption of a small sphere of it in water has no strong, clear peak between 0.5 and 5 eV, but rises to 90 μm² per μm³ by 5 eV. The sphere's plasmon needs ε₁ near −3.5 and a small ε₂.", "From 1.05 eV to 1.31 eV, ε₁ is negative for one polarisation and positive for another, and that is the widest of several such stretches. But to count as hyperbolic it has to be larger in size than ε₂ in both, and no such range is 0.05 eV wide. Within that stretch it comes nearest at 1.17 eV, where ε is −11 + 69i across c and 11 + 68i along c."]}, "run_times": {"this_property": ["r²SCAN single point with independent-particle optics (8 atoms, 512 k-points, 149 bands, k·p interpolation between the k-points): 2.4 min on 4 vCPUs (AMD EPYC)."]}}